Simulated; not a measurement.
{"formula": "CoRh12Pt3", "space_group": "P4/mmm", "property": "relaxed structure and formation energy", "method": {"name": "r²SCAN", "program": "dft", "known_error": "On magnetic metals in our tests, it missed measured formation enthalpies by 0.08 eV per atom and volumes by 2% on average. Its competing phases and elements may have used any of our builds. Put on one zero, their energies agreed within 0.13 meV per atom in nine of ten, but about one magnetic run in fifty ended in another state."}, "notes": ["A learned potential took the relaxation's first steps, and DFT finished it. No distortion of lower symmetry was looked for, except any that an order of spins or orbitals brings, so the crystal may be unstable against one.", "The values with spin–orbit coupling rest on a further run, with no atom moved and the spins started along c. All the others leave it out.", "The hull is built from a list of measured and predicted phases of these elements, in the same method. Most of those were relaxed by a learned potential and then loosely by DFT, which in a few left the potential's cell as it was.", "In our tests the cohesive energies of 22 transition metals missed by 0.4 eV per atom on average, and a compound carries its elements' errors in proportion.", "The states at the Fermi level are averaged over about 0.1 eV.", "A label such as Rh1 counts that element's sites, in the structure's order.", "The formation energy is relative to ferromagnetic fcc Co (lower in r²SCAN than its usual form), fcc Rh and fcc Pt.", "Our list of phases has no other structure of this formula, so none was compared.", "r²SCAN puts the magnetic metals Cr, Fe and Co too low in energy beside many of their compounds, so one that has been made can seem unstable, most of all where that element is among its competing phases. In our tests, the formation energies of CoSb, Co₂P, Zr₂Co, HfCo₂, FeGe, FeSi and Cr₃Si lay about 0.1 to 0.2 eV per atom above measured ones, but those of Pt's alloys with Cr or Fe (CrPt₃, FePt, FePt₃ and Fe₃Pt) lay about as far below.", "r²SCAN can give a metal moments that are too large, or that the real one lacks, and can choose the wrong order."], "values": {"formation_energy_eV_per_atom": -0.009, "energy_above_hull_meV_per_atom": 26, "cohesive_energy_eV_per_atom": 5.45, "band_gap_eV": 0.0, "states_at_fermi_level_per_eV_per_atom": 1.32, "unenhanced_sommerfeld_coefficient_mJ_per_K2_per_mol_of_atoms": 3.1, "density_g_per_cm3": 14.02, "volume_Å3_per_atom": 13.91, "magnetic_order": "antiferromagnetic", "kind_of_order_is_decided_in_this_method": true, "net_moment_μB_per_formula_unit": 0.0, "formation_energy_with_spin_orbit_eV_per_atom": -0.013, "band_gap_with_spin_orbit_eV": 0.0, "states_at_fermi_level_with_spin_orbit_per_eV_per_atom": 1.29, "dimensions_of_bonding": 3, "is_polar": false, "nearest_neighbours_Å": {"Co–Rh": 2.64, "Rh–Rh": 2.64, "Rh–Pt": 2.7}, "neighbours": {"Co": "12 Rh (8 at 2.64 and 4 at 2.70 Å) [cuboctahedron]", "Rh1": "8 Rh at 2.64 Å and 4 Co at 2.70 Å [cuboctahedron]", "Rh2, Rh3 and Rh5": "4 Pt at 2.70 to 2.71 Å and 8 Rh at 2.70 to 2.73 Å [cuboctahedron]", "Rh4": "2 Co at 2.64 Å, 8 Rh (2 at 2.64, 4 at 2.70 and 2 at 2.73 Å) and 2 Pt at 2.74 Å [cuboctahedron]", "Pt1 and Pt2": "12 Rh at 2.70 to 2.74 Å [cuboctahedron]"}, "shortest_distances_of_other_pairs_Å": {"Co–Pt": 3.78, "Co–Co": 3.82, "Pt–Pt": 3.82}, "lowest_mixture_of_other_formulas": [{"formula": "Rh8Pt", "space_group": "I4/mmm", "share_of_atoms": 0.562, "formation_energy_eV_per_atom": -0.012, "structure_is_from": "Alexandria"}, {"formula": "Rh", "share_of_atoms": 0.25}, {"formula": "CoPt2", "space_group": "I4/mmm", "share_of_atoms": 0.188, "formation_energy_eV_per_atom": -0.152, "structure_is_from": "Alexandria"}], "energy_above_that_mixture_meV_per_atom": 26}, "structure": {"cell": {"a": 3.822, "c": 15.233}, "sites": [["Co", "1a", 0, 0, 0], ["Rh", "1c", 0.5, 0.5, 0], ["Rh", "1d", 0.5, 0.5, 0.5], ["Rh", "2h", 0.5, 0.5, 0.2473], ["Rh", "4i", 0, 0.5, 0.1195], ["Rh", "4i", 0, 0.5, 0.3737], ["Pt", "1b", 0, 0, 0.5], ["Pt", "2g", 0, 0, 0.2479]], "relaxed_in": "r²SCAN", "before_relaxation": {"source": "a calculated one from the Alexandria database", "space_group": "P4/mmm", "cell": {"a": 3.855, "c": 15.379}, "sites": [["Co", "1a", 0, 0, 0], ["Rh", "1c", 0.5, 0.5, 0], ["Rh", "1d", 0.5, 0.5, 0.5], ["Rh", "2h", 0.5, 0.5, 0.2469], ["Rh", "4i", 0, 0.5, 0.1196], ["Rh", "4i", 0, 0.5, 0.3735], ["Pt", "1b", 0, 0, 0.5], ["Pt", "2g", 0, 0, 0.2476]]}}, "run_times": {"relaxation_and_ground_state": ["The learned potential PET-OMat, first guess at the structure, which DFT may not use (16 atoms): 10 s on 4 vCPUs (AMD EPYC).", "r²SCAN single point, 4 runs (16 atoms): from 18 s (36 k-points, spin-polarised) to 41 s (200 k-points, spin-polarised, light settings) on 4 vCPUs (Intel Xeon), summing to 1.8 min.", "r²SCAN single point, 10 runs (spin-polarised): from 10 s (16 atoms, 256 k-points, light settings) to 3.0 min (64 atoms, 64 k-points, light settings) on 16 vCPUs, summing to 10 min.", "r²SCAN relaxation (16 atoms, 196 k-points, spin-polarised, 4 steps): 20 s on 16 vCPUs (Intel Xeon).", "r²SCAN single point with band energies (32 atoms, 576 k-points, bands at 77 k-points, spin-polarised): 2.0 min on 16 vCPUs (Intel Xeon).", "r²SCAN single point with density of states (32 atoms, 64 k-points, 512-point k-mesh for the density of states, spin-polarised): 1.8 min on 16 vCPUs (Intel Xeon).", "r²SCAN+SOC single point with density of states (32 atoms, 64 k-points, 512-point k-mesh for the density of states): 5.6 min on 16 vCPUs (Intel Xeon).", "Together these used 5.4 vCPU-hours."]}}